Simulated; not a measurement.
{"formula": "HfZr2IrAg2Al3", "space_group": "Amm2", "property": "orbital make-up of the electronic states", "method": {"name": "r²SCAN, with Löwdin's projections of the states", "program": "our DFT code", "known_error": "In our tests on 61 crystals, our DFT code and VASP agreed within 0.05 eV on a centre and 1 point on a share nine times in ten, but another choice of orbitals often changes a share by 10 to 60% of itself, and typically moves a centre by 0.1 eV, or by 0.3 for an early metal's d and 0.7 for a metal's p."}, "notes": ["Our DFT code projects the states on free atoms' orbitals, made orthogonal by Löwdin's method, and our own script averages over energy, so counts and shares are approximate.", "A shell's centre is the mean energy of the middle 80% of its filled states, over all its element's atoms, and its marks are the means around their 10% and 90% points. Its count includes its share of the bonds, so a formally empty shell has one too.", "Energies are from the Fermi level, and states are counted down to −12 eV, or −17 for Hf 5d, Zr 4d and Al 3p. A shell may have gaps between its marks, so its centre is a mean and needn't be a level. Weight in a distant band can pull a mark far out, and the centre too.", "Densities of states are of both spins, and are converged to about 5%, except beside narrow peaks and in dips. Those at the Fermi level are averaged over about 0.1 eV, so beside a steep edge they take in its tail.", "The rest of the states lies in shells that aren't named, such as most elements' outer s, or in no orbital, as between the atoms. Most metals' empty p shells aren't projected on, so their neighbours' counts and shares take in part of that weight.", "These states are calculated without spin–orbit coupling, which would split Hf 5d and Ir 5d."], "values": {"filled_shells": {"Hf 5d": {"electrons_per_atom": 3.0, "centre_eV": -2.12, "lower_mark_eV": -5.8, "upper_mark_eV": -0.2}, "Zr 4d": {"electrons_per_atom": 3.0, "centre_eV": -1.87, "lower_mark_eV": -5.5, "upper_mark_eV": -0.2}, "Ir 5d": {"electrons_per_atom": 8.0, "centre_eV": -3.31, "lower_mark_eV": -4.8, "upper_mark_eV": -1.5}, "Ag 4d": {"electrons_per_atom": 9.6, "centre_eV": -5.72, "lower_mark_eV": -6.3, "upper_mark_eV": -4.8}, "Al 3p": {"electrons_per_atom": 2.5, "centre_eV": -3.1, "lower_mark_eV": -6.6, "upper_mark_eV": -0.5}}, "states_at_the_fermi_level_per_eV_per_atom": 0.64, "mean_states_per_eV_per_atom_in_ranges_from_the_fermi_level": {"−1.5 to 0 eV": 0.71, "−0.3 to 0 eV": 0.82, "0 to 0.3 eV": 0.45, "0 to 1.5 eV": 0.5}, "shares_at_the_fermi_level_percent": {"Zr 4d": 39, "Al 3p": 21, "Hf 5d": 20, "Ir 5d": 7, "Ag 4d": 4, "the rest": 8}, "states_at_the_fermi_level_per_eV_per_atom_of_its_element": {"Hf 5d": 1.17, "Zr 4d": 1.13, "Ir 5d": 0.4, "Ag 4d": 0.12, "Al 3p": 0.41}}, "structure": {"cell": {"a": 4.19, "b": 11.555, "c": 6.748}, "sites": [["Hf", "2a", 0, 0, 0], ["Zr", "4d", 0, 0.203, 0.3935], ["Ir", "2a", 0, 0, 0.6023], ["Ag", "4e", 0.5, 0.1643, 0.0959], ["Al", "2b", 0.5, 0, 0.3612], ["Al", "4e", 0.5, 0.1196, 0.7153]], "relaxed_in": "r²SCAN", "starting_structure": "a calculated one from the Open Quantum Materials Database"}, "ground_state": {"method": "r²SCAN", "program": "our DFT code", "energy_above_hull_meV_per_atom": 75, "magnetic_order": "none"}, "notes_on_the_results": {"notes": ["Within 1.5 eV of the Fermi level the density of states, per eV and atom and averaged over about 0.1 eV, is highest (0.88) at −1.05 eV. It stays above half of that from −1.33 to +0.13 eV. Within 1.5 eV of the Fermi level it is lowest (0.19) at +0.75 eV."]}, "run_times": {"this_property": ["Our DFT code, r²SCAN single point with density of states (9 atoms, 324 k-points, 1,936-point k-mesh for the density of states): 53 s on 16 vCPUs (AMD EPYC)."]}}